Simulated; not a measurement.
{"material": "TiRu on SiGe(110)", "family": "metallic compounds on silicon and germanium", "design": {"semiconductor": "SiGe", "face": "(110)", "contact": "TiRu"}, "name": "TiRu on SiGe(110)", "semiconductor": "SiGe", "semiconductor_face": "(110)", "contact": "TiRu", "contact_structure": "relaxed from COD 1537946", "contact_space_group": "Pm-3m", "spin": "none, so any magnetic order is left out", "terminating_element": null, "segregated_element": null, "method": "Periodic cells of alternating semiconductor and contact, each with two interfaces and its own orientation of the contact, which takes the strain. The learned potential PET-MAD chose each cell's endings and arrangement. Our DFT code then relaxed all but the semiconductor's middle in r²SCAN (PAW, 480 eV). A barrier joins r²SCAN's Fermi level to the bulk's HSE06 band edges through the electrostatic potential in that middle, with spin–orbit coupling in the valence edge. It and the interface energy are means of the cell's two interfaces. The interface energy is against the bulk semiconductor and the strained contact, whose strain energy is the learned potential's, at the chemical potentials given, which are in the middle of any range that is left free, and against the pure element for any added atoms. That with no reservoir has each cell at the potentials that favour it least, of those that the two crystals allow. A relaxation has settled once its forces are under 0.12 eV/Å and the next step promises under 0.03 eV, or once they are under 0.35 eV/Å and two steps have gained under 0.03 eV.", "check_against_measurements": {"summary": "This method failed its comparison with measurements on such contacts. Against published barriers of 12 compound contacts on Si and Ge, half of them sputtered nitrides and most with one reading, it was 0.30 eV off (root mean square). The difference between two contacts was 0.36 eV off, which is worse than the 0.26 eV of predicting none, and had the right sign in only 7 of 18 pairs that differ by 0.2 eV or more. Three of the nitrides, including the worst miss, had an amorphous layer at the interface, which the calculation lacks, but it fails without them too. SiGe and interface energies are unchecked. So these values are this method's, and aren't known to be a real contact's.", "properties": {}}, "notes": ["every interface is clean and at 0 K; the search lets the outer 3 to 4 Å of each crystal mix, which for a reactive metal can take up most or all of the contact, as that may be only 11 Å thick", "the search is short and can miss the lowest arrangement, and the barriers have no image lowering or band bending", "the k-mesh is shifted to leave out the zone's centre, so states at a band's very edge aren't sampled; a negative barrier means that the Fermi level lies in the band, and its size is rough", "VASP supplied the band edges' small steps from the k-mesh to the true extrema, and the spin–orbit shift", "SiGe is an ordered crystal, which stands for the alloy with equal parts"], "caution": "Some of these results are doubtful; see the notes after them.", "electron_barrier_eV": 0.73, "hole_barrier_eV": 0.31, "hse06_band_gap_eV": 1.03, "interface_energy_J_per_m2": 0.94, "interface_energy_with_no_reservoir_J_per_m2": 1.44, "values_are": "means over the cells", "cells_without_a_result": 0, "barrier_standard_error_eV": 0.09, "barrier_standard_error_is": "from these cells' scatter", "chemical_potentials_against_the_elements_eV": {"Si": 0.01, "Ge": 0.01, "Ti": -0.85, "Ru": -0.85}, "cells": [{"contact_face": "(100)", "contact_strains_percent": [4.4, -1.6], "area_angstrom2": 87.0, "formula": "Ge52Ru45Si54Ti36", "electron_barrier_eV": 0.89, "hole_barrier_eV": 0.15, "interface_energy_J_per_m2": 0.74, "k_mesh": [4, 4, 1], "largest_force_eV_per_angstrom": 0.101, "relaxation_settled": true, "thickest_mixed_layer_angstrom": 0.0, "contact_atoms": 81, "contact_atoms_over_3.6_angstrom_from_the_semiconductors": 45, "structure_from_the_learned_potential": {"lattice_angstrom": [[7.841, 5.545, 0.0], [-7.841, 5.545, 0.0], [1.726, 2.462, 39.039]], "species": ["Ru", "Ru", "Ru", "Ru", "Ru", "Ru", "Ru", "Ru", "Ru", "Ti", "Ti", "Ti", "Ti", "Ti", "Ti", "Ti", "Ti", "Ti", "Ru", "Ru", "Ru", "Ru", "Ru", "Ru", "Ru", "Ru", "Ru", "Si", "Si", "Si", "Si", "Si", "Ge", "Ge", "Ge", "Ge", "Si", "Ge", "Ge", "Ge", "Ge", "Si", "Si", "Si", "Si", "Ge", "Si", "Ge", "Si", "Si", "Ge", "Ge", "Si", "Si", "Si", "Si", "Ge", "Ge", "Ge", "Ge", "Si", "Si", "Si", "Si", "Ge", "Ge", "Ge", "Ge", "Si", "Si", "Si", "Si", "Ge", "Ge", "Ge", "Ge", "Si", "Si", "Si", "Si", "Ge", "Ge", "Ge", "Ge", "Si", "Si", "Si", "Si", "Ge", "Ge", "Ge", "Ge", "Si", "Si", "Si", "Si", "Ge", "Ge", "Ge", "Ge", "Si", "Si", "Si", "Si", "Ge", "Ge", "Ge", "Ge", "Ge", "Ge", "Si", "Si", "Ge", "Si", "Ge", "Si", "Si", "Si", "Si", "Ge", "Ge", "Ge", "Ge", "Si", "Ge", "Ge", "Ge", "Ge", "Si", "Si", "Si", "Si", "Si", "Ru", "Ru", "Ru", "Ru", "Ru", "Ru", "Ru", "Ru", "Ru", "Ti", "Ti", "Ti", "Ti", "Ti", "Ti", "Ti", "Ti", "Ti", "Ru", "Ru", "Ru", "Ru", "Ru", "Ru", "Ru", "Ru", "Ru", "Ti", "Ti", "Ti", "Ti", "Ti", "Ti", "Ti", "Ti", "Ti", "Ru", "Ru", "Ru", "Ru", "Ru", "Ru", "Ru", "Ru", "Ru", "Ti", "Ti", "Ti", "Ti", "Ti", "Ti", "Ti", "Ti", "Ti"], "cartesian_positions_angstrom": [[-0.551, 6.806, -16.453], [6.41, 5.568, -16.453], [-3.169, 8.651, -16.446], [1.189, 9.266, -16.443], [-4.911, 6.186, -16.448], [2.058, 4.953, -16.443], [3.802, 7.421, -16.441], [0.312, 2.488, -16.438], [-2.295, 4.341, -16.435], [-2.73, 6.498, -14.96], [-7.101, 5.874, -14.957], [1.635, 7.103, -14.948], [-1.869, 2.182, -14.939], [2.492, 2.798, -14.926], [4.22, 5.274, -14.923], [-0.116, 4.648, -14.914], [-4.469, 4.029, -14.9], [-0.99, 8.957, -14.897], [6.357, 5.59, -13.433], [-0.488, 6.806, -13.431], [-3.227, 8.633, -13.404], [1.237, 9.272, -13.397], [-4.927, 6.203, -13.398], [2.046, 4.925, -13.373], [-2.27, 4.373, -13.364], [3.811, 7.454, -13.367], [0.299, 2.448, -13.357], [-2.647, 6.601, -12.219], [-7.177, 5.784, -12.198], [1.66, 7.18, -12.175], [-1.879, 2.214, -12.133], [2.437, 2.677, -12.064], [4.198, 5.152, -12.017], [-0.097, 4.598, -11.97], [-4.417, 4.145, -11.894], [-0.958, 8.965, -11.89], [0.134, 0.258, -9.878], [-2.081, 6.679, -9.827], [-1.895, 1.539, -9.785], [1.89, 6.834, -9.788], [2.126, 1.61, -9.768], [-4.087, 5.367, -9.727], [3.998, 5.686, -9.707], [-0.044, 5.423, -9.707], [-1.956, 8.305, -7.999], [0.014, 9.744, -8.007], [1.898, 8.28, -7.879], [3.983, 4.196, -7.836], [-1.962, 2.804, -7.789], [2.028, 2.841, -7.764], [-3.985, 4.084, -7.755], [0.011, 4.12, -7.742], [-3.916, 5.557, -5.87], [0.001, -0.038, -5.94], [-0.016, 5.568, -5.853], [3.938, 5.562, -5.87], [1.947, 6.927, -5.887], [-1.957, 6.975, -5.941], [5.901, 6.92, -5.87], [-5.878, 6.918, -5.872], [-1.96, 8.317, -3.921], [1.96, 2.772, -3.921], [1.96, 8.317, -3.921], [-1.96, 2.772, -3.921], [-3.921, 4.158, -3.921], [0.0, 9.703, -3.921], [0.0, 4.158, -3.921], [3.921, 4.158, -3.921], [0.0, 0.0, -1.96], [3.921, 5.545, -1.96], [-3.921, 5.545, -1.96], [0.0, 5.545, -1.96], [-1.96, 6.931, -1.96], [-5.881, 6.931, -1.96], [1.96, 6.931, -1.96], [5.881, 6.931, -1.96], [1.96, 2.772, 0.0], [-1.96, 2.772, 0.0], [-1.96, 8.317, 0.0], [1.96, 8.317, 0.0], [0.0, 9.703, 0.0], [3.921, 4.158, 0.0], [-3.921, 4.158, 0.0], [0.0, 4.158, 0.0], [3.921, 5.545, 1.96], [0.0, 5.545, 1.96], [-7.841, 5.545, 1.96], [-3.921, 5.545, 1.96], [-5.881, 6.931, 1.96], [5.881, 6.931, 1.96], [-1.96, 6.931, 1.96], [1.96, 6.931, 1.96], [-1.96, 2.772, 3.921], [1.96, 8.317, 3.921], [1.96, 2.772, 3.921], [-1.96, 8.317, 3.921], [3.921, 4.158, 3.921], [0.0, 4.158, 3.921], [0.0, 9.703, 3.921], [-3.921, 4.158, 3.921], [-0.021, 5.565, 5.854], [-3.92, 5.555, 5.87], [3.932, 5.56, 5.87], [-0.004, -0.04, 5.94], [5.896, 6.918, 5.868], [1.941, 6.925, 5.886], [-5.883, 6.915, 5.87], [-1.962, 6.973, 5.94], [0.002, 4.113, 7.741], [-3.997, 4.078, 7.754], [2.02, 2.836, 7.761], [-1.972, 2.799, 7.789], [3.975, 4.191, 7.834], [1.887, 8.274, 7.88], [0.004, 9.739, 8.006], [-1.964, 8.299, 8.0], [-0.051, 5.414, 9.707], [3.988, 5.676, 9.708], [-4.098, 5.359, 9.728], [2.119, 1.604, 9.764], [1.882, 6.825, 9.788], [-1.904, 1.53, 9.783], [-2.088, 6.667, 9.825], [0.127, 0.255, 9.875], [-0.974, 8.951, 11.886], [-4.432, 4.136, 11.894], [-0.11, 4.589, 11.97], [4.185, 5.145, 12.018], [2.423, 2.668, 12.061], [-1.892, 2.204, 12.132], [1.646, 7.173, 12.174], [-7.193, 5.774, 12.195], [-2.663, 6.594, 12.217], [0.287, 2.441, 13.362], [3.799, 7.445, 13.373], [-2.286, 4.366, 13.369], [2.032, 4.92, 13.38], [-4.939, 6.195, 13.403], [1.222, 9.264, 13.404], [-3.239, 8.625, 13.409], [-0.502, 6.797, 13.436], [6.345, 5.585, 13.439], [-1.004, 8.951, 14.895], [-4.483, 4.023, 14.896], [-0.13, 4.642, 14.91], [4.206, 5.269, 14.919], [2.478, 2.791, 14.922], [-1.882, 2.176, 14.936], [1.622, 7.096, 14.946], [-2.744, 6.492, 14.958], [-7.115, 5.869, 14.954], [-2.309, 4.336, 16.44], [0.298, 2.483, 16.44], [3.788, 7.416, 16.443], [2.044, 4.948, 16.445], [1.174, 9.261, 16.446], [-4.925, 6.18, 16.45], [-3.184, 8.646, 16.449], [-0.566, 6.8, 16.456], [6.395, 5.562, 16.455], [-7.106, 5.873, 17.996], [2.481, 2.792, 17.989], [4.223, 5.257, 17.992], [-4.491, 4.028, 17.985], [-2.747, 6.492, 17.998], [-1.006, 8.955, 17.986], [-1.876, 2.176, 17.992], [-0.136, 4.644, 17.989], [1.607, 7.108, 17.996], [6.399, 5.566, 19.522], [0.3, 2.486, 19.516], [2.043, 4.95, 19.521], [1.173, 9.263, 19.518], [-4.926, 6.182, 19.522], [-3.184, 8.646, 19.52], [3.786, 7.414, 19.52], [-2.312, 4.334, 19.52], [-0.569, 6.798, 19.525], [-7.105, 5.876, 21.049], [2.477, 2.794, 21.039], [4.222, 5.258, 21.045], [-4.493, 4.029, 21.038], [-2.75, 6.494, 21.05], [-1.005, 8.958, 21.038], [-1.877, 2.178, 21.043], [-0.134, 4.643, 21.043], [1.606, 7.11, 21.047]]}, "structure_relaxed_in_r2scan": {"lattice_angstrom": [[7.841, 5.545, 0.0], [-7.841, 5.545, 0.0], [1.731, 2.461, 38.993]], "species": ["Ru", "Ru", "Ru", "Ru", "Ru", "Ru", "Ru", "Ru", "Ru", "Ti", "Ti", "Ti", "Ti", "Ti", "Ti", "Ti", "Ti", "Ti", "Ru", "Ru", "Ru", "Ru", "Ru", "Ru", "Ru", "Ru", "Ru", "Si", "Si", "Si", "Si", "Si", "Ge", "Ge", "Ge", "Ge", "Si", "Ge", "Ge", "Ge", "Ge", "Si", "Si", "Si", "Si", "Ge", "Si", "Ge", "Si", "Si", "Ge", "Ge", "Si", "Si", "Si", "Si", "Ge", "Ge", "Ge", "Ge", "Si", "Si", "Si", "Si", "Ge", "Ge", "Ge", "Ge", "Si", "Si", "Si", "Si", "Ge", "Ge", "Ge", "Ge", "Si", "Si", "Si", "Si", "Ge", "Ge", "Ge", "Ge", "Si", "Si", "Si", "Si", "Ge", "Ge", "Ge", "Ge", "Si", "Si", "Si", "Si", "Ge", "Ge", "Ge", "Ge", "Si", "Si", "Si", "Si", "Ge", "Ge", "Ge", "Ge", "Ge", "Ge", "Si", "Si", "Ge", "Si", "Ge", "Si", "Si", "Si", "Si", "Ge", "Ge", "Ge", "Ge", "Si", "Ge", "Ge", "Ge", "Ge", "Si", "Si", "Si", "Si", "Si", "Ru", "Ru", "Ru", "Ru", "Ru", "Ru", "Ru", "Ru", "Ru", "Ti", "Ti", "Ti", "Ti", "Ti", "Ti", "Ti", "Ti", "Ti", "Ru", "Ru", "Ru", "Ru", "Ru", "Ru", "Ru", "Ru", "Ru", "Ti", "Ti", "Ti", "Ti", "Ti", "Ti", "Ti", "Ti", "Ti", "Ru", "Ru", "Ru", "Ru", "Ru", "Ru", "Ru", "Ru", "Ru", "Ti", "Ti", "Ti", "Ti", "Ti", "Ti", "Ti", "Ti", "Ti"], "cartesian_positions_angstrom": [[-0.554, 6.799, -16.459], [6.411, 5.567, -16.458], [-3.171, 8.652, -16.453], [1.188, 9.261, -16.451], [-4.913, 6.183, -16.451], [2.057, 4.952, -16.454], [3.802, 7.418, -16.449], [0.312, 2.489, -16.448], [-2.295, 4.335, -16.449], [-2.731, 6.495, -14.969], [-7.098, 5.874, -14.958], [1.635, 7.1, -14.955], [-1.864, 2.175, -14.945], [2.494, 2.791, -14.933], [4.217, 5.277, -14.926], [-0.119, 4.649, -14.921], [-4.472, 4.028, -14.9], [-0.989, 8.956, -14.897], [6.351, 5.6, -13.417], [-0.482, 6.795, -13.419], [-3.221, 8.634, -13.396], [1.229, 9.271, -13.384], [-4.926, 6.203, -13.376], [2.051, 4.92, -13.372], [-2.274, 4.36, -13.36], [3.806, 7.455, -13.363], [0.303, 2.455, -13.349], [-2.658, 6.584, -12.2], [-7.174, 5.793, -12.176], [1.637, 7.177, -12.141], [-1.877, 2.226, -12.096], [2.46, 2.706, -12.034], [4.208, 5.141, -12.002], [-0.091, 4.578, -11.95], [-4.44, 4.11, -11.876], [-0.965, 8.947, -11.813], [0.135, 0.271, -9.864], [-2.08, 6.676, -9.818], [-1.9, 1.552, -9.77], [1.886, 6.84, -9.776], [2.142, 1.641, -9.776], [-4.103, 5.349, -9.73], [3.993, 5.677, -9.7], [-0.046, 5.411, -9.695], [-1.969, 8.302, -7.978], [0.015, 9.744, -7.999], [1.9, 8.285, -7.857], [3.977, 4.196, -7.824], [-1.966, 2.81, -7.771], [2.025, 2.844, -7.749], [-3.985, 4.085, -7.744], [0.008, 4.114, -7.734], [-3.918, 5.558, -5.865], [-0.004, -0.029, -5.932], [-0.01, 5.563, -5.849], [3.939, 5.566, -5.864], [1.944, 6.922, -5.88], [-1.953, 6.965, -5.931], [5.895, 6.921, -5.863], [-5.881, 6.916, -5.868], [-1.96, 8.317, -3.921], [1.96, 2.772, -3.921], [1.96, 8.317, -3.921], [-1.96, 2.772, -3.921], [-3.921, 4.158, -3.921], [0.0, 9.703, -3.921], [0.0, 4.158, -3.921], [3.921, 4.158, -3.921], [0.0, 0.0, -1.96], [3.921, 5.545, -1.96], [-3.921, 5.545, -1.96], [0.0, 5.545, -1.96], [-1.96, 6.931, -1.96], [-5.881, 6.931, -1.96], [1.96, 6.931, -1.96], [5.881, 6.931, -1.96], [1.96, 2.772, 0.0], [-1.96, 2.772, 0.0], [-1.96, 8.317, 0.0], [1.96, 8.317, 0.0], [0.0, 9.703, 0.0], [3.921, 4.158, 0.0], [-3.921, 4.158, 0.0], [0.0, 4.158, 0.0], [3.921, 5.545, 1.96], [0.0, 5.545, 1.96], [-7.841, 5.545, 1.96], [-3.921, 5.545, 1.96], [-5.881, 6.931, 1.96], [5.881, 6.931, 1.96], [-1.96, 6.931, 1.96], [1.96, 6.931, 1.96], [-1.96, 2.772, 3.921], [1.96, 8.317, 3.921], [1.96, 2.772, 3.921], [-1.96, 8.317, 3.921], [3.921, 4.158, 3.921], [0.0, 4.158, 3.921], [0.0, 9.703, 3.921], [-3.921, 4.158, 3.921], [-0.013, 5.561, 5.852], [-3.921, 5.556, 5.867], [3.935, 5.564, 5.865], [-0.008, -0.03, 5.933], [5.89, 6.92, 5.864], [1.941, 6.922, 5.88], [-5.884, 6.915, 5.868], [-1.956, 6.964, 5.932], [0.002, 4.11, 7.737], [-3.992, 4.081, 7.746], [2.02, 2.841, 7.752], [-1.972, 2.806, 7.775], [3.972, 4.193, 7.826], [1.893, 8.282, 7.861], [0.009, 9.743, 8.001], [-1.974, 8.298, 7.981], [-0.053, 5.406, 9.7], [3.984, 5.672, 9.706], [-4.11, 5.344, 9.734], [2.135, 1.637, 9.778], [1.878, 6.836, 9.78], [-1.908, 1.547, 9.774], [-2.088, 6.671, 9.822], [0.128, 0.267, 9.868], [-0.975, 8.944, 11.814], [-4.449, 4.104, 11.882], [-0.103, 4.573, 11.956], [4.2, 5.133, 12.008], [2.451, 2.697, 12.041], [-1.888, 2.216, 12.103], [1.626, 7.172, 12.147], [-7.187, 5.785, 12.182], [-2.668, 6.578, 12.205], [0.293, 2.448, 13.357], [3.794, 7.449, 13.369], [-2.285, 4.353, 13.366], [2.04, 4.914, 13.379], [-4.936, 6.196, 13.383], [1.218, 9.265, 13.391], [-3.228, 8.627, 13.405], [-0.494, 6.789, 13.426], [6.341, 5.594, 13.427], [-0.999, 8.95, 14.905], [-4.482, 4.022, 14.909], [-0.13, 4.642, 14.928], [4.205, 5.272, 14.932], [2.483, 2.785, 14.941], [-1.875, 2.169, 14.954], [1.624, 7.094, 14.963], [-2.742, 6.488, 14.978], [-7.108, 5.868, 14.965], [-2.306, 4.33, 16.459], [0.3, 2.483, 16.457], [3.791, 7.413, 16.457], [2.046, 4.947, 16.462], [1.177, 9.256, 16.458], [-4.923, 6.176, 16.461], [-3.182, 8.646, 16.462], [-0.566, 6.794, 16.467], [6.399, 5.562, 16.467], [-7.104, 5.869, 17.99], [2.482, 2.79, 17.983], [4.224, 5.254, 17.982], [-4.487, 4.024, 17.973], [-2.745, 6.488, 17.994], [-1.004, 8.951, 17.973], [-1.875, 2.175, 17.988], [-0.133, 4.64, 17.981], [1.611, 7.104, 17.991], [6.401, 5.564, 19.504], [0.302, 2.483, 19.5], [2.046, 4.947, 19.503], [1.176, 9.261, 19.499], [-4.924, 6.179, 19.503], [-3.182, 8.644, 19.502], [3.789, 7.412, 19.5], [-2.31, 4.333, 19.503], [-0.566, 6.796, 19.505], [-7.102, 5.872, 21.031], [2.48, 2.791, 21.015], [4.224, 5.256, 21.02], [-4.488, 4.025, 21.011], [-2.745, 6.489, 21.032], [-1.002, 8.954, 21.011], [-1.875, 2.175, 21.021], [-0.131, 4.639, 21.016], [1.61, 7.104, 21.023]]}}, {"contact_face": "(100)", "contact_strains_percent": [4.4, -1.6], "area_angstrom2": 87.0, "formula": "Ge52Ru45Si52Ti39", "electron_barrier_eV": 0.73, "hole_barrier_eV": 0.3, "interface_energy_J_per_m2": 0.99, "k_mesh": [4, 2, 1], "largest_force_eV_per_angstrom": 0.071, "relaxation_settled": true, "thickest_mixed_layer_angstrom": 0.6, "contact_atoms": 84, "contact_atoms_over_3.6_angstrom_from_the_semiconductors": 48, "structure_from_the_learned_potential": {"lattice_angstrom": [[3.921, 5.545, 0.0], [-11.762, 5.545, 0.0], [-5.197, -1.116, 39.221]], "species": ["Ru", "Ru", "Ru", "Ru", "Ru", "Ru", "Ru", "Ru", "Ru", "Ti", "Ti", "Ti", "Ti", "Ti", "Ti", "Ti", "Ti", "Ti", "Ru", "Ru", "Ru", "Ru", "Ru", "Ru", "Ru", "Ru", "Ru", "Si", "Si", "Si", "Ge", "Ge", "Ge", "Si", "Ti", "Ti", "Ge", "Ge", "Ge", "Si", "Ge", "Si", "Si", "Ge", "Si", "Si", "Si", "Ge", "Ge", "Si", "Si", "Ge", "Ge", "Si", "Si", "Si", "Si", "Ge", "Ge", "Ge", "Ge", "Si", "Si", "Si", "Si", "Ge", "Ge", "Ge", "Ge", "Si", "Si", "Si", "Si", "Ge", "Ge", "Ge", "Ge", "Si", "Si", "Si", "Si", "Ge", "Ge", "Ge", "Ge", "Si", "Si", "Si", "Si", "Ge", "Ge", "Ge", "Ge", "Si", "Si", "Si", "Si", "Ge", "Ge", "Ge", "Ge", "Si", "Si", "Si", "Si", "Ge", "Ge", "Ge", "Ge", "Si", "Ge", "Ge", "Si", "Si", "Ge", "Ge", "Si", "Ge", "Si", "Ge", "Si", "Ge", "Si", "Ge", "Si", "Ge", "Ti", "Si", "Ge", "Ge", "Ge", "Si", "Si", "Si", "Ru", "Ru", "Ru", "Ru", "Ru", "Ru", "Ru", "Ru", "Ru", "Ti", "Ti", "Ti", "Ti", "Ti", "Ti", "Ti", "Ti", "Ti", "Ru", "Ru", "Ru", "Ru", "Ru", "Ru", "Ru", "Ru", "Ru", "Ti", "Ti", "Ti", "Ti", "Ti", "Ti", "Ti", "Ti", "Ti", "Ru", "Ru", "Ru", "Ru", "Ru", "Ru", "Ru", "Ru", "Ru", "Ti", "Ti", "Ti", "Ti", "Ti", "Ti", "Ti", "Ti", "Ti"], "cartesian_positions_angstrom": [[-6.876, 5.974, -16.649], [-3.826, 5.362, -16.649], [-3.386, 8.45, -16.644], [-4.257, 2.284, -16.636], [-1.196, 1.668, -16.61], [-0.778, 4.743, -16.617], [-6.439, 9.062, -16.619], [-9.921, 6.589, -16.61], [2.269, 4.128, -16.591], [-5.122, 7.223, -15.163], [-2.093, 6.587, -15.143], [-5.558, 4.124, -15.148], [-8.613, 4.74, -15.139], [0.989, 5.985, -15.094], [-2.501, 3.508, -15.071], [-8.181, 7.835, -15.076], [-7.768, 10.912, -15.057], [0.512, 2.89, -15.012], [-6.836, 5.975, -13.637], [-3.849, 5.427, -13.606], [-1.235, 1.639, -13.577], [-4.299, 2.275, -13.581], [-9.869, 6.536, -13.571], [-0.868, 4.831, -13.561], [-3.405, 8.43, -13.556], [-6.405, 9.021, -13.514], [2.26, 4.106, -13.501], [-5.169, 7.232, -12.356], [0.897, 6.066, -12.372], [-2.156, 6.654, -12.299], [-5.524, 4.092, -12.188], [-8.522, 4.753, -12.168], [-7.722, 10.765, -12.15], [1.387, 2.534, -11.868], [-2.903, 3.541, -11.867], [-7.833, 7.578, -11.882], [-0.438, 3.824, -11.249], [-5.76, 6.746, -9.946], [-1.999, 1.679, -9.881], [-7.913, 5.514, -9.913], [-2.024, 6.678, -9.843], [-3.881, 5.135, -9.867], [-0.005, 0.262, -9.815], [-9.733, 7.088, -9.691], [0.086, 5.579, -9.677], [-5.877, 8.267, -8.011], [-1.992, 8.239, -7.956], [-7.791, 9.771, -7.942], [-7.847, 4.122, -7.926], [-1.955, 2.802, -7.752], [-9.756, 8.421, -7.756], [0.019, 4.19, -7.728], [-3.963, 4.08, -7.757], [-7.828, 5.521, -5.925], [-3.965, 5.546, -5.874], [0.049, -0.008, -5.904], [-0.006, 5.595, -5.826], [-5.896, 6.963, -5.939], [-2.003, 6.935, -5.91], [-9.762, 6.936, -5.873], [-1.923, 1.368, -5.854], [-5.881, 8.317, -3.921], [-5.881, 2.772, -3.921], [1.96, 2.772, -3.921], [-1.96, 2.772, -3.921], [-7.841, 4.158, -3.921], [-3.921, 4.158, -3.921], [-7.841, 9.703, -3.921], [0.0, 4.158, -3.921], [-7.841, 5.545, -1.96], [-3.921, 5.545, -1.96], [0.0, 0.0, -1.96], [0.0, 5.545, -1.96], [-5.881, 6.931, -1.96], [-1.96, 6.931, -1.96], [-9.802, 6.931, -1.96], [-1.96, 1.386, -1.96], [-5.881, 8.317, 0.0], [-5.881, 2.772, 0.0], [1.96, 2.772, 0.0], [-1.96, 2.772, 0.0], [-7.841, 4.158, 0.0], [-3.921, 4.158, 0.0], [-7.841, 9.703, 0.0], [0.0, 4.158, 0.0], [-7.841, 5.545, 1.96], [-3.921, 5.545, 1.96], [0.0, 0.0, 1.96], [0.0, 5.545, 1.96], [-5.881, 6.931, 1.96], [-1.96, 6.931, 1.96], [-9.802, 6.931, 1.96], [-1.96, 1.386, 1.96], [-5.881, 8.317, 3.921], [-5.881, 2.772, 3.921], [1.96, 2.772, 3.921], [-1.96, 2.772, 3.921], [-7.841, 4.158, 3.921], [-3.921, 4.158, 3.921], [-7.841, 9.703, 3.921], [0.0, 4.158, 3.921], [-7.816, 5.578, 5.858], [-3.888, 5.551, 5.891], [-0.046, -0.019, 5.924], [-0.027, 5.502, 5.909], [-5.844, 6.942, 5.861], [-1.937, 6.948, 5.895], [-9.824, 6.897, 5.852], [-2.006, 1.373, 5.907], [-5.842, 8.446, 7.721], [-0.078, 4.049, 7.846], [-7.772, 4.23, 7.829], [1.909, 2.716, 7.803], [-5.841, 2.818, 7.855], [-7.879, 9.656, 7.888], [-3.886, 4.19, 7.885], [-2.017, 2.664, 7.95], [-5.864, 7.22, 9.702], [-7.749, 5.739, 9.714], [-9.903, 6.828, 9.713], [-3.972, 5.697, 9.796], [-1.878, 7.009, 9.821], [-0.15, 5.329, 9.861], [-2.002, 1.097, 9.813], [-7.887, 10.797, 10.04], [1.849, 3.037, 11.548], [-3.726, 7.731, 11.8], [-6.508, 8.237, 11.93], [-1.032, 4.305, 11.961], [-7.352, 5.236, 12.018], [-4.196, 4.875, 12.038], [-0.892, 7.415, 12.181], [-1.542, 1.225, 12.184], [-10.489, 6.136, 12.341], [-8.051, 9.929, 12.332], [-2.921, 3.097, 13.344], [0.153, 2.545, 13.373], [-5.158, 9.672, 13.391], [-5.997, 3.6, 13.401], [-8.576, 7.168, 13.38], [0.537, 5.68, 13.415], [-5.537, 6.62, 13.438], [-2.492, 6.132, 13.471], [1.977, 3.709, 14.769], [-6.894, 8.539, 14.841], [-1.58, 1.192, 14.891], [-1.141, 4.278, 14.915], [-10.402, 6.041, 14.95], [-0.698, 7.338, 14.946], [-3.82, 7.921, 14.944], [-7.325, 5.442, 14.936], [-4.219, 4.839, 14.955], [0.152, 2.429, 16.403], [-8.6, 7.316, 16.409], [-2.894, 3.02, 16.446], [0.586, 5.487, 16.448], [-5.122, 9.774, 16.445], [-5.972, 3.624, 16.466], [-5.55, 6.692, 16.457], [-2.478, 6.086, 16.482], [-8.159, 10.406, 16.457], [1.874, 3.633, 17.939], [-10.328, 6.093, 17.97], [-6.844, 8.545, 17.959], [-1.171, 4.255, 17.998], [-1.605, 1.174, 17.977], [-4.228, 4.862, 18.01], [-0.739, 7.327, 18.011], [-7.28, 5.469, 17.986], [-3.793, 7.934, 18.005], [-8.149, 10.405, 19.516], [-8.584, 7.323, 19.496], [-5.1, 9.784, 19.51], [0.567, 5.48, 19.526], [0.13, 2.401, 19.505], [-2.481, 6.092, 19.543], [-2.918, 3.014, 19.535], [-5.534, 6.704, 19.52], [-5.969, 3.626, 19.535], [1.867, 3.635, 21.022], [-10.33, 6.092, 21.018], [-6.843, 8.557, 21.018], [-1.178, 4.249, 21.067], [-1.618, 1.166, 21.052], [-4.227, 4.858, 21.065], [-0.74, 7.326, 21.081], [-7.272, 5.474, 21.032], [-3.788, 7.94, 21.059]]}, "structure_relaxed_in_r2scan": {"lattice_angstrom": [[3.921, 5.545, 0.0], [-11.762, 5.545, 0.0], [-5.195, -1.097, 39.194]], "species": ["Ru", "Ru", "Ru", "Ru", "Ru", "Ru", "Ru", "Ru", "Ru", "Ti", "Ti", "Ti", "Ti", "Ti", "Ti", "Ti", "Ti", "Ti", "Ru", "Ru", "Ru", "Ru", "Ru", "Ru", "Ru", "Ru", "Ru", "Si", "Si", "Si", "Ge", "Ge", "Ge", "Si", "Ti", "Ti", "Ge", "Ge", "Ge", "Si", "Ge", "Si", "Si", "Ge", "Si", "Si", "Si", "Ge", "Ge", "Si", "Si", "Ge", "Ge", "Si", "Si", "Si", "Si", "Ge", "Ge", "Ge", "Ge", "Si", "Si", "Si", "Si", "Ge", "Ge", "Ge", "Ge", "Si", "Si", "Si", "Si", "Ge", "Ge", "Ge", "Ge", "Si", "Si", "Si", "Si", "Ge", "Ge", "Ge", "Ge", "Si", "Si", "Si", "Si", "Ge", "Ge", "Ge", "Ge", "Si", "Si", "Si", "Si", "Ge", "Ge", "Ge", "Ge", "Si", "Si", "Si", "Si", "Ge", "Ge", "Ge", "Ge", "Si", "Ge", "Ge", "Si", "Si", "Ge", "Ge", "Si", "Ge", "Si", "Ge", "Si", "Ge", "Si", "Ge", "Si", "Ge", "Ti", "Si", "Ge", "Ge", "Ge", "Si", "Si", "Si", "Ru", "Ru", "Ru", "Ru", "Ru", "Ru", "Ru", "Ru", "Ru", "Ti", "Ti", "Ti", "Ti", "Ti", "Ti", "Ti", "Ti", "Ti", "Ru", "Ru", "Ru", "Ru", "Ru", "Ru", "Ru", "Ru", "Ru", "Ti", "Ti", "Ti", "Ti", "Ti", "Ti", "Ti", "Ti", "Ti", "Ru", "Ru", "Ru", "Ru", "Ru", "Ru", "Ru", "Ru", "Ru", "Ti", "Ti", "Ti", "Ti", "Ti", "Ti", "Ti", "Ti", "Ti"], "cartesian_positions_angstrom": [[-6.888, 5.958, -16.656], [-3.837, 5.343, -16.659], [-3.398, 8.428, -16.655], [-4.272, 2.263, -16.65], [-1.208, 1.648, -16.616], [-0.794, 4.717, -16.629], [-6.447, 9.043, -16.628], [-9.934, 6.565, -16.611], [2.259, 4.103, -16.608], [-5.132, 7.193, -15.165], [-2.098, 6.556, -15.137], [-5.562, 4.101, -15.141], [-8.62, 4.723, -15.127], [0.97, 5.945, -15.087], [-2.515, 3.48, -15.086], [-8.188, 7.814, -15.093], [-7.778, 10.902, -15.042], [0.501, 2.874, -15.025], [-6.829, 5.953, -13.622], [-3.86, 5.42, -13.61], [-1.269, 1.559, -13.578], [-4.315, 2.255, -13.607], [-9.893, 6.519, -13.556], [-0.848, 4.793, -13.604], [-3.414, 8.427, -13.537], [-6.414, 8.974, -13.513], [2.259, 4.048, -13.524], [-5.141, 7.204, -12.337], [0.842, 6.057, -12.368], [-2.174, 6.644, -12.282], [-5.546, 4.07, -12.18], [-8.536, 4.73, -12.164], [-7.727, 10.693, -12.148], [1.404, 2.56, -11.84], [-2.984, 3.574, -11.802], [-7.794, 7.511, -11.817], [-0.464, 3.888, -11.26], [-5.743, 6.716, -9.935], [-2.029, 1.688, -9.857], [-7.94, 5.488, -9.896], [-1.997, 6.734, -9.824], [-3.808, 5.141, -9.845], [-0.039, 0.251, -9.818], [-9.76, 7.084, -9.682], [0.097, 5.602, -9.644], [-5.888, 8.268, -8.0], [-1.952, 8.276, -7.933], [-7.802, 9.775, -7.936], [-7.84, 4.113, -7.898], [-1.956, 2.802, -7.742], [-9.763, 8.421, -7.746], [0.016, 4.193, -7.731], [-3.942, 4.117, -7.726], [-7.835, 5.528, -5.916], [-3.949, 5.559, -5.852], [0.044, -0.005, -5.9], [-0.003, 5.591, -5.823], [-5.895, 6.96, -5.932], [-1.991, 6.947, -5.908], [-9.768, 6.94, -5.869], [-1.927, 1.37, -5.848], [-5.881, 8.317, -3.921], [-5.881, 2.772, -3.921], [1.96, 2.772, -3.921], [-1.96, 2.772, -3.921], [-7.841, 4.158, -3.921], [-3.921, 4.158, -3.921], [-7.841, 9.703, -3.921], [0.0, 4.158, -3.921], [-7.841, 5.545, -1.96], [-3.921, 5.545, -1.96], [0.0, 0.0, -1.96], [0.0, 5.545, -1.96], [-5.881, 6.931, -1.96], [-1.96, 6.931, -1.96], [-9.802, 6.931, -1.96], [-1.96, 1.386, -1.96], [-5.881, 8.317, 0.0], [-5.881, 2.772, 0.0], [1.96, 2.772, 0.0], [-1.96, 2.772, 0.0], [-7.841, 4.158, 0.0], [-3.921, 4.158, 0.0], [-7.841, 9.703, 0.0], [0.0, 4.158, 0.0], [-7.841, 5.545, 1.96], [-3.921, 5.545, 1.96], [0.0, 0.0, 1.96], [0.0, 5.545, 1.96], [-5.881, 6.931, 1.96], [-1.96, 6.931, 1.96], [-9.802, 6.931, 1.96], [-1.96, 1.386, 1.96], [-5.881, 8.317, 3.921], [-5.881, 2.772, 3.921], [1.96, 2.772, 3.921], [-1.96, 2.772, 3.921], [-7.841, 4.158, 3.921], [-3.921, 4.158, 3.921], [-7.841, 9.703, 3.921], [0.0, 4.158, 3.921], [-7.802, 5.58, 5.854], [-3.878, 5.542, 5.891], [-0.025, -0.014, 5.923], [-0.018, 5.504, 5.906], [-5.826, 6.936, 5.852], [-1.931, 6.947, 5.892], [-9.806, 6.902, 5.833], [-1.992, 1.375, 5.904], [-5.814, 8.435, 7.702], [-0.051, 4.054, 7.839], [-7.764, 4.24, 7.825], [1.939, 2.729, 7.762], [-5.843, 2.816, 7.848], [-7.839, 9.656, 7.885], [-3.864, 4.163, 7.876], [-1.979, 2.643, 7.952], [-5.847, 7.217, 9.691], [-7.75, 5.749, 9.71], [-9.909, 6.846, 9.66], [-3.977, 5.667, 9.784], [-1.87, 7.0, 9.819], [-0.136, 5.317, 9.87], [-1.948, 1.053, 9.832], [-7.83, 10.752, 10.054], [1.871, 2.961, 11.528], [-3.71, 7.702, 11.748], [-6.437, 8.21, 11.907], [-1.065, 4.332, 11.972], [-7.378, 5.225, 12.026], [-4.242, 4.901, 12.046], [-0.922, 7.437, 12.164], [-1.663, 1.351, 12.187], [-10.57, 6.162, 12.388], [-7.981, 9.846, 12.345], [-2.958, 3.145, 13.342], [0.116, 2.566, 13.374], [-5.112, 9.611, 13.418], [-6.016, 3.599, 13.411], [-8.621, 7.136, 13.394], [0.464, 5.763, 13.427], [-5.545, 6.619, 13.463], [-2.528, 6.151, 13.475], [1.949, 3.723, 14.771], [-6.915, 8.523, 14.843], [-1.588, 1.188, 14.898], [-1.179, 4.301, 14.927], [-10.409, 6.02, 14.972], [-0.733, 7.361, 14.961], [-3.83, 7.926, 14.978], [-7.337, 5.447, 14.93], [-4.254, 4.856, 14.983], [0.13, 2.432, 16.423], [-8.612, 7.323, 16.425], [-2.917, 3.029, 16.467], [0.573, 5.495, 16.456], [-5.14, 9.773, 16.466], [-5.99, 3.63, 16.493], [-5.569, 6.693, 16.48], [-2.493, 6.094, 16.502], [-8.183, 10.402, 16.441], [1.856, 3.632, 17.929], [-10.343, 6.101, 17.968], [-6.861, 8.542, 17.958], [-1.177, 4.255, 17.982], [-1.623, 1.181, 17.973], [-4.241, 4.865, 18.012], [-0.746, 7.331, 18.002], [-7.302, 5.47, 17.973], [-3.807, 7.937, 18.002], [-8.169, 10.404, 19.496], [-8.604, 7.323, 19.493], [-5.114, 9.781, 19.503], [0.556, 5.481, 19.517], [0.118, 2.401, 19.501], [-2.492, 6.091, 19.534], [-2.925, 3.01, 19.522], [-5.55, 6.704, 19.512], [-5.979, 3.624, 19.524], [1.856, 3.63, 21.011], [-10.342, 6.091, 21.002], [-6.855, 8.553, 21.013], [-1.188, 4.244, 21.054], [-1.629, 1.162, 21.038], [-4.238, 4.856, 21.057], [-0.752, 7.323, 21.069], [-7.288, 5.471, 21.016], [-3.805, 7.939, 21.047]]}}, {"contact_face": "(210)", "contact_strains_percent": [4.4, -0.9], "area_angstrom2": 65.2, "formula": "Ge40Ru28Si42Ti24", "electron_barrier_eV": 0.82, "hole_barrier_eV": 0.22, "interface_energy_J_per_m2": 0.95, "rough_electron_barriers_at_the_semiconductors_upper_and_lower_faces_from_the_field_in_its_middle_eV": [0.9, 0.74], "k_mesh": [4, 4, 1], "largest_force_eV_per_angstrom": 0.17, "relaxation_settled": true, "thickest_mixed_layer_angstrom": 2.5, "contact_atoms": 52, "contact_atoms_over_3.6_angstrom_from_the_semiconductors": 22, "structure_from_the_learned_potential": {"lattice_angstrom": [[3.921, 5.545, 0.0], [-7.841, 5.545, 0.0], [0.402, -0.277, 38.294]], "species": ["Ti", "Ti", "Ti", "Ru", "Ru", "Ru", "Si", "Ti", "Ti", "Ru", "Ru", "Ru", "Si", "Ge", "Ti", "Ru", "Ti", "Si", "Ge", "Ge", "Si", "Si", "Ge", "Ge", "Si", "Ge", "Si", "Si", "Ge", "Ge", "Ge", "Si", "Si", "Ge", "Si", "Ge", "Si", "Ge", "Si", "Si", "Si", "Ge", "Ge", "Ge", "Si", "Si", "Si", "Ge", "Ge", "Ge", "Si", "Si", "Si", "Ge", "Ge", "Ge", "Si", "Si", "Si", "Ge", "Ge", "Ge", "Si", "Si", "Si", "Ge", "Ge", "Ge", "Si", "Si", "Si", "Ge", "Ge", "Ge", "Si", "Si", "Si", "Ge", "Ge", "Ge", "Ge", "Si", "Si", "Ge", "Si", "Ge", "Ge", "Ge", "Si", "Si", "Si", "Ge", "Ge", "Si", "Si", "Ru", "Ru", "Ru", "Ti", "Ti", "Si", "Ru", "Ru", "Ru", "Ti", "Ti", "Ti", "Ru", "Ru", "Ru", "Ti", "Ti", "Ti", "Ru", "Ru", "Ru", "Ti", "Ti", "Ti", "Ru", "Ru", "Ru", "Ti", "Ti", "Ti", "Ru", "Ru", "Ru", "Ti", "Ti", "Ti", "Ru", "Ru", "Ru"], "cartesian_positions_angstrom": [[-4.042, 5.109, -17.449], [-1.437, 3.21, -17.397], [-6.675, 6.936, -17.389], [-1.574, 5.808, -16.746], [-4.208, 7.749, -16.735], [1.003, 3.988, -16.682], [-4.293, 10.31, -16.238], [0.873, 6.493, -16.021], [-1.881, 8.47, -15.932], [-3.177, 3.641, -15.442], [-0.459, 1.55, -15.368], [-5.594, 5.559, -15.367], [-3.147, 6.147, -14.908], [-5.946, 8.104, -14.826], [-0.834, 4.34, -14.569], [-1.07, 7.146, -14.123], [2.084, 4.868, -13.724], [-4.757, 4.107, -13.702], [-2.386, 1.947, -13.681], [-7.03, 6.121, -13.319], [-1.906, 8.048, -11.98], [1.767, 2.55, -11.959], [0.049, 4.292, -11.932], [-3.879, 9.566, -11.878], [-1.947, 2.96, -11.619], [-4.022, 4.11, -11.454], [0.039, 5.561, -9.877], [-3.906, 10.996, -9.877], [-1.957, 6.898, -9.855], [-5.934, 6.971, -9.807], [-1.894, 1.371, -9.812], [-3.976, 5.627, -9.7], [-1.952, 8.301, -7.887], [0.007, 4.191, -7.878], [-1.938, 2.771, -7.854], [-3.913, 9.689, -7.861], [1.943, 2.788, -7.844], [-3.918, 4.152, -7.813], [-3.918, 5.547, -5.868], [-7.839, 5.534, -5.894], [0.001, 5.552, -5.893], [-1.958, 6.938, -5.897], [-5.884, 6.93, -5.886], [1.97, 6.934, -5.885], [-1.96, 8.317, -3.921], [-5.881, 8.317, -3.921], [-1.96, 2.772, -3.921], [-3.921, 4.158, -3.921], [-3.921, 9.703, -3.921], [0.0, 4.158, -3.921], [-3.921, 5.545, -1.96], [0.0, 0.0, -1.96], [0.0, 5.545, -1.96], [-1.96, 6.931, -1.96], [-5.881, 6.931, -1.96], [1.96, 6.931, -1.96], [-1.96, 8.317, 0.0], [-5.881, 8.317, 0.0], [-1.96, 2.772, 0.0], [-3.921, 4.158, 0.0], [-3.921, 9.703, 0.0], [0.0, 4.158, 0.0], [-3.921, 5.545, 1.96], [-7.841, 5.545, 1.96], [0.0, 5.545, 1.96], [-1.96, 6.931, 1.96], [-5.881, 6.931, 1.96], [1.96, 6.931, 1.96], [-1.96, 8.317, 3.921], [1.96, 2.772, 3.921], [-1.96, 2.772, 3.921], [-3.921, 4.158, 3.921], [-3.921, 9.703, 3.921], [0.0, 4.158, 3.921], [-3.87, 5.572, 5.91], [-7.864, 5.611, 5.806], [-0.034, 5.444, 5.953], [-1.9, 6.939, 5.869], [-5.874, 6.922, 5.904], [1.886, 6.896, 5.865], [-3.924, 9.692, 7.628], [-1.879, 8.496, 7.699], [-5.872, 8.299, 7.89], [-0.107, 4.021, 7.955], [-2.058, 2.593, 7.906], [-3.808, 4.287, 7.939], [1.706, 6.433, 9.69], [-1.734, 7.397, 9.739], [-4.355, 10.379, 9.823], [-0.516, 5.334, 10.003], [-3.374, 5.536, 10.092], [-5.458, 8.232, 10.333], [-4.474, 3.659, 11.481], [-6.997, 5.7, 11.573], [-1.644, 2.025, 11.68], [-1.94, 4.503, 11.933], [-4.641, 6.343, 12.007], [0.728, 2.559, 12.165], [-2.12, 7.119, 12.416], [0.625, 5.24, 12.497], [-4.706, 8.871, 12.937], [-2.261, 9.678, 13.346], [0.444, 7.822, 13.349], [3.049, 5.917, 13.403], [-3.629, 4.866, 14.002], [-1.004, 3.05, 14.067], [-6.257, 6.718, 14.073], [-1.14, 5.608, 14.628], [-3.767, 7.426, 14.685], [1.464, 3.755, 14.741], [1.317, 6.317, 15.389], [-1.295, 8.154, 15.355], [-3.909, 10.008, 15.422], [-0.114, 1.522, 16.11], [-2.726, 3.377, 16.069], [-5.334, 5.208, 16.081], [-0.248, 4.11, 16.782], [-2.852, 5.946, 16.767], [-5.475, 7.8, 16.807], [2.234, 4.836, 17.475], [-0.384, 6.686, 17.429], [-2.99, 8.535, 17.457], [-1.828, 1.879, 18.141], [-4.427, 3.723, 18.112], [-7.043, 5.577, 18.141], [0.66, 2.608, 18.863], [-1.951, 4.459, 18.824], [-4.558, 6.321, 18.841], [0.521, 5.196, 19.507], [-2.073, 7.069, 19.51], [-4.697, 8.914, 19.539], [3.008, 5.91, 20.223], [0.377, 7.774, 20.203], [-2.216, 9.674, 20.221]]}, "structure_relaxed_in_r2scan": {"lattice_angstrom": [[3.921, 5.545, 0.0], [-7.841, 5.545, 0.0], [0.47, -0.204, 38.198]], "species": ["Ti", "Ti", "Ti", "Ru", "Ru", "Ru", "Si", "Ti", "Ti", "Ru", "Ru", "Ru", "Si", "Ge", "Ti", "Ru", "Ti", "Si", "Ge", "Ge", "Si", "Si", "Ge", "Ge", "Si", "Ge", "Si", "Si", "Ge", "Ge", "Ge", "Si", "Si", "Ge", "Si", "Ge", "Si", "Ge", "Si", "Si", "Si", "Ge", "Ge", "Ge", "Si", "Si", "Si", "Ge", "Ge", "Ge", "Si", "Si", "Si", "Ge", "Ge", "Ge", "Si", "Si", "Si", "Ge", "Ge", "Ge", "Si", "Si", "Si", "Ge", "Ge", "Ge", "Si", "Si", "Si", "Ge", "Ge", "Ge", "Si", "Si", "Si", "Ge", "Ge", "Ge", "Ge", "Si", "Si", "Ge", "Si", "Ge", "Ge", "Ge", "Si", "Si", "Si", "Ge", "Ge", "Si", "Si", "Ru", "Ru", "Ru", "Ti", "Ti", "Si", "Ru", "Ru", "Ru", "Ti", "Ti", "Ti", "Ru", "Ru", "Ru", "Ti", "Ti", "Ti", "Ru", "Ru", "Ru", "Ti", "Ti", "Ti", "Ru", "Ru", "Ru", "Ti", "Ti", "Ti", "Ru", "Ru", "Ru", "Ti", "Ti", "Ti", "Ru", "Ru", "Ru"], "cartesian_positions_angstrom": [[-4.066, 5.114, -17.412], [-1.457, 3.223, -17.373], [-6.704, 6.916, -17.353], [-1.597, 5.795, -16.711], [-4.238, 7.774, -16.695], [0.942, 3.983, -16.629], [-4.313, 10.294, -16.177], [0.845, 6.488, -16.0], [-1.9, 8.471, -15.887], [-3.157, 3.627, -15.412], [-0.493, 1.503, -15.336], [-5.579, 5.561, -15.312], [-3.192, 6.154, -14.87], [-5.983, 8.044, -14.804], [-0.94, 4.407, -14.508], [-1.088, 7.091, -14.11], [2.045, 4.808, -13.686], [-4.696, 4.121, -13.671], [-2.398, 1.892, -13.644], [-7.12, 6.096, -13.292], [-1.91, 8.04, -11.952], [1.714, 2.539, -12.002], [0.026, 4.303, -11.894], [-3.871, 9.569, -11.843], [-1.968, 2.941, -11.588], [-4.046, 4.085, -11.417], [0.03, 5.563, -9.838], [-3.89, 11.013, -9.845], [-1.97, 6.892, -9.832], [-5.907, 6.992, -9.816], [-1.896, 1.366, -9.781], [-3.972, 5.62, -9.672], [-1.953, 8.297, -7.869], [0.007, 4.188, -7.857], [-1.94, 2.776, -7.835], [-3.903, 9.695, -7.84], [1.951, 2.801, -7.84], [-3.924, 4.149, -7.799], [-3.919, 5.542, -5.862], [-7.834, 5.541, -5.884], [0.002, 5.554, -5.884], [-1.961, 6.932, -5.889], [-5.877, 6.936, -5.888], [1.971, 6.936, -5.878], [-1.96, 8.317, -3.921], [-5.881, 8.317, -3.921], [-1.96, 2.772, -3.921], [-3.921, 4.158, -3.921], [-3.921, 9.703, -3.921], [0.0, 4.158, -3.921], [-3.921, 5.545, -1.96], [0.0, 0.0, -1.96], [0.0, 5.545, -1.96], [-1.96, 6.931, -1.96], [-5.881, 6.931, -1.96], [1.96, 6.931, -1.96], [-1.96, 8.317, 0.0], [-5.881, 8.317, 0.0], [-1.96, 2.772, 0.0], [-3.921, 4.158, 0.0], [-3.921, 9.703, 0.0], [0.0, 4.158, 0.0], [-3.921, 5.545, 1.96], [-7.841, 5.545, 1.96], [0.0, 5.545, 1.96], [-1.96, 6.931, 1.96], [-5.881, 6.931, 1.96], [1.96, 6.931, 1.96], [-1.96, 8.317, 3.921], [1.96, 2.772, 3.921], [-1.96, 2.772, 3.921], [-3.921, 4.158, 3.921], [-3.921, 9.703, 3.921], [0.0, 4.158, 3.921], [-3.884, 5.559, 5.899], [-7.861, 5.611, 5.797], [-0.043, 5.44, 5.944], [-1.918, 6.924, 5.85], [-5.875, 6.918, 5.892], [1.884, 6.889, 5.859], [-3.921, 9.702, 7.63], [-1.916, 8.458, 7.674], [-5.858, 8.292, 7.875], [-0.107, 4.007, 7.954], [-2.073, 2.594, 7.893], [-3.858, 4.254, 7.924], [1.731, 6.443, 9.722], [-1.781, 7.248, 9.663], [-4.328, 10.374, 9.84], [-0.492, 5.279, 10.013], [-3.458, 5.541, 10.057], [-5.434, 8.199, 10.29], [-4.439, 3.74, 11.549], [-7.002, 5.767, 11.583], [-1.605, 2.07, 11.686], [-1.973, 4.517, 11.932], [-4.628, 6.41, 12.004], [0.753, 2.585, 12.167], [-2.117, 7.222, 12.397], [0.696, 5.307, 12.473], [-4.706, 8.92, 12.912], [-2.251, 9.7, 13.368], [0.449, 7.84, 13.366], [3.05, 5.953, 13.418], [-3.605, 4.927, 14.015], [-0.989, 3.111, 14.058], [-6.229, 6.764, 14.08], [-1.123, 5.655, 14.639], [-3.742, 7.486, 14.717], [1.477, 3.823, 14.749], [1.33, 6.375, 15.387], [-1.277, 8.205, 15.365], [-3.89, 10.053, 15.413], [-0.093, 1.587, 16.106], [-2.708, 3.437, 16.076], [-5.307, 5.264, 16.088], [-0.231, 4.168, 16.753], [-2.832, 6.004, 16.741], [-5.454, 7.854, 16.789], [2.25, 4.9, 17.452], [-0.364, 6.75, 17.418], [-2.965, 8.592, 17.442], [-1.805, 1.939, 18.109], [-4.403, 3.785, 18.094], [-7.02, 5.627, 18.112], [0.686, 2.664, 18.815], [-1.924, 4.516, 18.792], [-4.533, 6.377, 18.795], [0.55, 5.264, 19.462], [-2.043, 7.138, 19.474], [-4.686, 8.978, 19.512], [3.028, 5.981, 20.159], [0.408, 7.827, 20.164], [-2.19, 9.722, 20.154]]}}, {"contact_face": "(111)", "contact_strains_percent": [4.4, 2.3], "area_angstrom2": 87.0, "formula": "Ge49Ru40Si50Ti35", "electron_barrier_eV": 0.47, "hole_barrier_eV": 0.56, "interface_energy_J_per_m2": 1.09, "rough_electron_barriers_at_the_semiconductors_upper_and_lower_faces_from_the_field_in_its_middle_eV": [0.34, 0.6], "depth_of_the_deepest_atom_whose_bonding_differs_from_the_bulks_angstrom": 3.9, "k_mesh": [4, 2, 1], "largest_force_eV_per_angstrom": 0.093, "relaxation_settled": true, "thickest_mixed_layer_angstrom": 1.4, "contact_atoms": 75, "contact_atoms_over_3.6_angstrom_from_the_semiconductors": 41, "structure_from_the_learned_potential": {"lattice_angstrom": [[-7.841, 0.0, 0.0], [-3.921, -11.089, 0.0], [1.874, -0.999, 36.332]], "species": ["Ti", "Ti", "Ti", "Ti", "Ti", "Ru", "Ru", "Ru", "Ru", "Ru", "Si", "Ti", "Ti", "Ti", "Ti", "Ru", "Ru", "Ru", "Ru", "Ru", "Si", "Si", "Si", "Si", "Ge", "Ge", "Ge", "Ge", "Si", "Ge", "Si", "Ge", "Si", "Ge", "Si", "Si", "Si", "Ge", "Ge", "Ge", "Ge", "Si", "Si", "Si", "Si", "Si", "Ge", "Ge", "Ge", "Ge", "Si", "Si", "Si", "Si", "Ge", "Ge", "Ge", "Ge", "Si", "Si", "Si", "Si", "Ge", "Ge", "Ge", "Ge", "Si", "Si", "Si", "Si", "Ge", "Ge", "Ge", "Ge", "Si", "Si", "Si", "Si", "Ge", "Ge", "Ge", "Ge", "Si", "Si", "Si", "Si", "Ge", "Ge", "Ge", "Ge", "Si", "Si", "Si", "Si", "Ge", "Ge", "Ge", "Ge", "Ge", "Si", "Ge", "Si", "Ge", "Ge", "Si", "Si", "Ge", "Ge", "Si", "Ge", "Ge", "Si", "Ti", "Ge", "Ge", "Si", "Si", "Si", "Si", "Ru", "Ru", "Ru", "Ru", "Ru", "Ti", "Ti", "Ti", "Ti", "Ti", "Ru", "Ru", "Ru", "Ru", "Ru", "Ti", "Ti", "Ti", "Ti", "Ti", "Ru", "Ru", "Ru", "Ru", "Ru", "Ti", "Ti", "Ti", "Ti", "Ti", "Ru", "Ru", "Ru", "Ru", "Ru", "Ti", "Ti", "Ti", "Ti", "Ti", "Ru", "Ru", "Ru", "Ru", "Ru", "Ti", "Ti", "Ti", "Ti", "Ti", "Ru", "Ru", "Ru", "Ru", "Ru"], "cartesian_positions_angstrom": [[-3.134, -0.761, -14.844], [-7.001, -3.004, -14.832], [-7.052, -7.422, -14.798], [-3.129, -5.22, -14.782], [-10.965, -9.607, -14.744], [-8.335, -9.645, -14.039], [-4.388, -2.982, -13.983], [-8.367, -5.219, -13.951], [-0.493, -0.744, -13.894], [-4.443, -7.394, -13.843], [-9.69, -7.399, -13.361], [-1.788, -2.983, -13.115], [-5.747, -9.696, -12.962], [-5.711, -5.276, -12.944], [-5.728, -0.718, -12.959], [-6.919, -3.015, -12.321], [-7.314, -7.442, -12.268], [-10.728, -9.361, -12.231], [-2.984, -5.084, -12.2], [-3.154, -0.832, -12.176], [-8.274, -9.642, -11.733], [-4.518, -2.939, -11.651], [-8.408, -4.803, -11.598], [-0.543, -1.132, -11.571], [-5.01, -7.901, -11.223], [-9.722, -7.193, -10.926], [-2.367, -3.038, -10.481], [-4.254, -5.816, -10.097], [-7.422, -6.275, -10.11], [-6.158, -4.047, -9.99], [-3.65, -0.011, -9.895], [-9.738, -9.812, -9.727], [-7.803, 0.0, -9.656], [-5.719, -9.626, -9.491], [-2.042, -2.743, -8.004], [-9.758, -8.295, -7.863], [-5.937, -2.816, -7.909], [-3.853, -6.862, -7.827], [-7.759, -6.982, -7.824], [-3.986, -1.373, -7.885], [-7.877, -1.447, -7.785], [-5.776, -8.263, -7.611], [-7.839, -5.522, -5.918], [-3.888, -5.512, -5.876], [-3.951, -0.012, -5.896], [0.007, -0.027, -5.862], [-9.814, -9.691, -5.887], [-5.876, -9.768, -5.797], [-5.864, -4.155, -5.906], [-1.954, -4.121, -5.96], [-5.881, -2.772, -3.921], [-1.96, -2.772, -3.921], [-5.881, -8.317, -3.921], [-9.802, -8.317, -3.921], [-7.841, -6.931, -3.921], [-3.921, -6.931, -3.921], [-3.921, -1.386, -3.921], [-7.841, -1.386, -3.921], [-3.921, 0.0, -1.96], [0.0, 0.0, -1.96], [-3.921, -5.545, -1.96], [-7.841, -5.545, -1.96], [-5.881, -4.158, -1.96], [-1.96, -4.158, -1.96], [-5.881, -9.703, -1.96], [-9.802, -9.703, -1.96], [-5.881, -8.317, 0.0], [-9.802, -8.317, 0.0], [-1.96, -2.772, 0.0], [-5.881, -2.772, 0.0], [-3.921, -1.386, 0.0], [-7.841, -1.386, 0.0], [-3.921, -6.931, 0.0], [-7.841, -6.931, 0.0], [-3.921, -5.545, 1.96], [-7.841, -5.545, 1.96], [0.0, 0.0, 1.96], [-3.921, 0.0, 1.96], [-5.881, -9.703, 1.96], [-9.802, -9.703, 1.96], [-1.96, -4.158, 1.96], [-5.881, -4.158, 1.96], [-1.96, -2.772, 3.921], [-5.881, -2.772, 3.921], [-9.802, -8.317, 3.921], [-5.881, -8.317, 3.921], [-3.921, -6.931, 3.921], [-7.841, -6.931, 3.921], [-7.841, -1.386, 3.921], [-3.921, -1.386, 3.921], [-0.024, 0.102, 5.834], [-3.918, 0.01, 5.852], [-7.822, -5.547, 5.871], [-3.948, -5.611, 5.951], [-1.98, -4.232, 5.855], [-5.847, -4.172, 5.876], [-9.783, -9.664, 5.922], [-5.932, -9.668, 5.889], [-7.82, -1.365, 7.678], [-5.812, -2.614, 7.691], [-4.042, -7.086, 7.893], [-1.89, -2.802, 7.74], [-7.694, -6.888, 7.837], [-3.779, -1.354, 7.803], [-9.797, -8.311, 7.946], [-5.965, -8.589, 8.049], [-7.204, -10.736, 9.504], [-10.802, -9.509, 9.837], [-7.47, -5.476, 9.834], [-1.578, -3.913, 9.83], [-6.321, -3.283, 9.877], [-7.558, -0.728, 9.989], [-8.025, -8.405, 10.042], [-4.276, -6.622, 10.35], [-9.255, -6.354, 11.326], [-1.468, -1.678, 11.345], [-9.085, -10.659, 11.367], [-5.506, -8.545, 11.385], [-4.839, -4.218, 11.394], [-6.515, -6.308, 11.934], [-6.495, -1.712, 11.931], [-6.594, -10.624, 11.982], [-10.531, -8.417, 12.039], [-2.544, -3.939, 12.073], [-3.942, -1.777, 12.692], [-3.946, -10.63, 12.669], [-7.775, -3.988, 12.676], [-7.897, -8.431, 12.849], [-3.88, -6.225, 12.88], [-5.224, -3.995, 13.695], [-1.26, -1.752, 13.696], [-9.178, -10.646, 13.727], [-5.236, -8.437, 13.738], [-9.118, -6.189, 13.754], [-6.527, -6.207, 14.581], [-6.53, -1.76, 14.563], [-6.531, -10.664, 14.597], [-2.561, -3.96, 14.608], [-10.466, -8.448, 14.619], [-3.906, -1.772, 15.404], [-3.91, -10.644, 15.422], [-7.833, -8.432, 15.449], [-3.9, -6.203, 15.455], [-7.802, -3.974, 15.399], [-9.121, -6.201, 16.343], [-5.198, -3.986, 16.333], [-1.269, -1.759, 16.329], [-9.134, -10.65, 16.342], [-5.213, -8.428, 16.344], [-2.571, -3.981, 17.177], [-6.499, -1.769, 17.177], [-6.507, -10.648, 17.174], [-10.435, -8.43, 17.201], [-6.505, -6.2, 17.18], [-7.821, -8.425, 18.028], [-3.881, -6.209, 18.061], [-7.795, -3.98, 18.039], [-3.883, -1.771, 18.045], [-3.878, -10.636, 18.054], [-9.107, -6.208, 18.924], [-5.173, -3.987, 18.917], [-1.256, -1.763, 18.92], [-9.11, -10.642, 18.932], [-5.188, -8.423, 18.93], [-6.493, -10.646, 19.745], [-10.422, -8.424, 19.809], [-6.487, -6.197, 19.764], [-2.552, -3.99, 19.758], [-6.471, -1.757, 19.773], [-7.802, -8.426, 20.618], [-3.862, -6.214, 20.71], [-7.771, -3.981, 20.648], [-3.87, -1.762, 20.687], [-3.853, -10.633, 20.711]]}, "structure_relaxed_in_r2scan": {"lattice_angstrom": [[-7.841, 0.0, 0.0], [-3.921, -11.089, 0.0], [1.796, -1.026, 36.296]], "species": ["Ti", "Ti", "Ti", "Ti", "Ti", "Ru", "Ru", "Ru", "Ru", "Ru", "Si", "Ti", "Ti", "Ti", "Ti", "Ru", "Ru", "Ru", "Ru", "Ru", "Si", "Si", "Si", "Si", "Ge", "Ge", "Ge", "Ge", "Si", "Ge", "Si", "Ge", "Si", "Ge", "Si", "Si", "Si", "Ge", "Ge", "Ge", "Ge", "Si", "Si", "Si", "Si", "Si", "Ge", "Ge", "Ge", "Ge", "Si", "Si", "Si", "Si", "Ge", "Ge", "Ge", "Ge", "Si", "Si", "Si", "Si", "Ge", "Ge", "Ge", "Ge", "Si", "Si", "Si", "Si", "Ge", "Ge", "Ge", "Ge", "Si", "Si", "Si", "Si", "Ge", "Ge", "Ge", "Ge", "Si", "Si", "Si", "Si", "Ge", "Ge", "Ge", "Ge", "Si", "Si", "Si", "Si", "Ge", "Ge", "Ge", "Ge", "Ge", "Si", "Ge", "Si", "Ge", "Ge", "Si", "Si", "Ge", "Ge", "Si", "Ge", "Ge", "Si", "Ti", "Ge", "Ge", "Si", "Si", "Si", "Si", "Ru", "Ru", "Ru", "Ru", "Ru", "Ti", "Ti", "Ti", "Ti", "Ti", "Ru", "Ru", "Ru", "Ru", "Ru", "Ti", "Ti", "Ti", "Ti", "Ti", "Ru", "Ru", "Ru", "Ru", "Ru", "Ti", "Ti", "Ti", "Ti", "Ti", "Ru", "Ru", "Ru", "Ru", "Ru", "Ti", "Ti", "Ti", "Ti", "Ti", "Ru", "Ru", "Ru", "Ru", "Ru", "Ti", "Ti", "Ti", "Ti", "Ti", "Ru", "Ru", "Ru", "Ru", "Ru"], "cartesian_positions_angstrom": [[-3.075, -0.711, -14.86], [-6.954, -2.919, -14.846], [-7.003, -7.349, -14.827], [-3.056, -5.145, -14.782], [-10.906, -9.527, -14.795], [-8.268, -9.564, -14.062], [-4.363, -2.914, -13.938], [-8.284, -5.148, -13.995], [-0.442, -0.701, -13.952], [-4.338, -7.301, -13.918], [-9.606, -7.287, -13.349], [-1.734, -2.915, -13.074], [-5.684, -9.633, -13.061], [-5.615, -5.206, -13.011], [-5.715, -0.577, -13.033], [-6.94, -2.919, -12.286], [-7.268, -7.374, -12.262], [-10.639, -9.195, -12.223], [-2.836, -5.059, -12.181], [-3.125, -0.742, -12.15], [-8.205, -9.595, -11.751], [-4.654, -2.625, -11.588], [-8.263, -4.835, -11.647], [-0.478, -0.968, -11.608], [-4.959, -8.012, -11.178], [-9.679, -7.107, -10.878], [-2.594, -3.064, -10.484], [-4.312, -5.834, -10.187], [-7.361, -6.314, -10.066], [-6.225, -4.018, -10.01], [-3.645, 0.048, -9.854], [-9.77, -9.819, -9.753], [-7.826, -0.027, -9.57], [-5.701, -9.617, -9.416], [-2.086, -2.763, -8.005], [-9.781, -8.302, -7.876], [-5.95, -2.812, -7.885], [-3.863, -6.829, -7.87], [-7.768, -7.012, -7.786], [-4.002, -1.357, -7.888], [-7.911, -1.483, -7.747], [-5.769, -8.253, -7.56], [-7.849, -5.518, -5.91], [-3.897, -5.52, -5.876], [-3.958, 0.003, -5.889], [0.002, -0.033, -5.848], [-9.826, -9.688, -5.893], [-5.872, -9.77, -5.776], [-5.867, -4.164, -5.9], [-1.975, -4.134, -5.959], [-5.881, -2.772, -3.921], [-1.96, -2.772, -3.921], [-5.881, -8.317, -3.921], [-9.802, -8.317, -3.921], [-7.841, -6.931, -3.921], [-3.921, -6.931, -3.921], [-3.921, -1.386, -3.921], [-7.841, -1.386, -3.921], [-3.921, 0.0, -1.96], [0.0, 0.0, -1.96], [-3.921, -5.545, -1.96], [-7.841, -5.545, -1.96], [-5.881, -4.158, -1.96], [-1.96, -4.158, -1.96], [-5.881, -9.703, -1.96], [-9.802, -9.703, -1.96], [-5.881, -8.317, 0.0], [-9.802, -8.317, 0.0], [-1.96, -2.772, 0.0], [-5.881, -2.772, 0.0], [-3.921, -1.386, 0.0], [-7.841, -1.386, 0.0], [-3.921, -6.931, 0.0], [-7.841, -6.931, 0.0], [-3.921, -5.545, 1.96], [-7.841, -5.545, 1.96], [0.0, 0.0, 1.96], [-3.921, 0.0, 1.96], [-5.881, -9.703, 1.96], [-9.802, -9.703, 1.96], [-1.96, -4.158, 1.96], [-5.881, -4.158, 1.96], [-1.96, -2.772, 3.921], [-5.881, -2.772, 3.921], [-9.802, -8.317, 3.921], [-5.881, -8.317, 3.921], [-3.921, -6.931, 3.921], [-7.841, -6.931, 3.921], [-7.841, -1.386, 3.921], [-3.921, -1.386, 3.921], [-0.025, 0.098, 5.83], [-3.91, 0.01, 5.853], [-7.816, -5.534, 5.851], [-3.932, -5.614, 5.948], [-1.978, -4.227, 5.852], [-5.828, -4.181, 5.868], [-9.783, -9.662, 5.915], [-5.928, -9.66, 5.895], [-7.825, -1.391, 7.66], [-5.831, -2.654, 7.697], [-4.069, -7.054, 7.924], [-1.898, -2.813, 7.743], [-7.717, -6.882, 7.823], [-3.8, -1.377, 7.802], [-9.815, -8.273, 7.908], [-5.977, -8.569, 8.045], [-7.298, -10.795, 9.554], [-10.58, -9.631, 9.808], [-7.481, -5.446, 9.798], [-1.614, -3.982, 9.813], [-6.246, -3.304, 9.92], [-7.612, -0.828, 9.98], [-7.941, -8.459, 10.054], [-4.361, -6.579, 10.386], [-9.229, -6.282, 11.366], [-1.522, -1.617, 11.331], [-9.065, -10.641, 11.454], [-5.457, -8.55, 11.377], [-4.685, -4.171, 11.364], [-6.617, -6.368, 11.889], [-6.437, -1.637, 11.925], [-6.608, -10.571, 11.985], [-10.557, -8.346, 11.974], [-2.469, -3.81, 12.063], [-3.939, -1.72, 12.761], [-3.926, -10.594, 12.778], [-7.737, -3.937, 12.783], [-7.892, -8.378, 12.882], [-3.885, -6.172, 12.918], [-5.186, -3.924, 13.698], [-1.277, -1.692, 13.724], [-9.172, -10.599, 13.782], [-5.231, -8.39, 13.749], [-9.125, -6.148, 13.789], [-6.503, -6.154, 14.589], [-6.526, -1.714, 14.586], [-6.52, -10.601, 14.631], [-2.56, -3.916, 14.646], [-10.454, -8.395, 14.638], [-3.901, -1.719, 15.412], [-3.906, -10.588, 15.414], [-7.832, -8.378, 15.445], [-3.894, -6.145, 15.444], [-7.794, -3.926, 15.381], [-9.112, -6.158, 16.341], [-5.198, -3.928, 16.324], [-1.27, -1.712, 16.326], [-9.135, -10.599, 16.348], [-5.204, -8.369, 16.337], [-2.574, -3.934, 17.177], [-6.509, -1.723, 17.163], [-6.508, -10.592, 17.164], [-10.433, -8.374, 17.185], [-6.507, -6.151, 17.155], [-7.824, -8.374, 18.012], [-3.881, -6.159, 18.045], [-7.806, -3.934, 18.032], [-3.891, -1.725, 18.032], [-3.884, -10.584, 18.04], [-9.118, -6.152, 18.916], [-5.187, -3.938, 18.896], [-1.273, -1.721, 18.903], [-9.122, -10.589, 18.91], [-5.193, -8.369, 18.9], [-6.501, -10.602, 19.711], [-10.436, -8.368, 19.8], [-6.498, -6.143, 19.728], [-2.57, -3.951, 19.757], [-6.489, -1.712, 19.745], [-7.799, -8.37, 20.584], [-3.88, -6.155, 20.686], [-7.796, -3.934, 20.636], [-3.899, -1.713, 20.66], [-3.872, -10.592, 20.66]]}}], "notes_on_the_results": {"notes": ["in 1 of its 4 cells the two crystals have mixed, so the interface isn't abrupt: the barrier there is that of the mixed layer found, and not of the contact's own crystal and face, and the interface energy includes the heat of that reaction, as far as this thin cell and short search let it go", "the search could add or remove atoms at the chemical potentials given, as if from a reservoir, and the interface energy includes what that gained; had the two crystals been their only source, with pure elements left over, the same cells would give 1.44 J/m², or less if those elements reacted in turn"]}, "run_times": ["structure search with the learned potential PET-MAD, 7 runs (92 to 252 atoms): 408 to 924 s each on 16 vCPUs (AMD EPYC).", "r²SCAN relaxation in our DFT code, 4 runs (134 to 188 atoms): 259 to 465 s each on 16 vCPUs (AMD EPYC).", "r²SCAN single point in our DFT code (187 atoms): 489 s on 60 vCPUs (AMD EPYC).", "r²SCAN single point in our DFT code (188 atoms): 157 s on 60 vCPUs (AMD EPYC).", "r²SCAN single point in our DFT code, 2 runs (134 to 174 atoms): 151 to 176 s each on 16 vCPUs (AMD EPYC)."]}